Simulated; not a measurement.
{"formula": "BaN", "space_group": "C2/m", "property": "refractive index and optical absorption", "method": {"name": "r²SCAN+rVV10 by independent particles, moved to HSE06's gap, without excitons, local fields, phonons or spin–orbit coupling", "program": "our DFT code", "known_error": "We have no test on magnets, and in our tests on 54 other crystals with direct gaps over 1.2 eV, it missed the refractive index measured below the gap by 3% on average."}, "notes": ["In a magnet one shift for all transitions is crude, and those within an ion's own shell, which colour many such crystals, are missing. Local fields, which are strong in a molecule or a molecular ion, would lower the index most along its bonds, and can halve the birefringence.", "The onsets share the error of HSE06's gap. We have no test on such magnets, and in our tests on 44 magnetic insulators of 3d metals HSE06 missed the measured gap by 0.7 eV on average.", "The remaining notes are on the crystal's structure and ground state.", "r²SCAN+rVV10 can choose the wrong magnetic order, or give one to a crystal that really has none."], "caution": "The crystal's structure or ground state is in some doubt; see the notes after the results.", "values": {"refractive_index_at_long_wavelengths": 2.84, "electronic_permittivity": 8.09, "refractive_index_at_589_nm": 3.16, "refractive_index_at_589_nm_by_polarisation": {"at 6° from b": 2.86, "at 14° from a": 3.14, "at 12° from c": 3.46}, "birefringence_at_long_wavelengths": 0.282, "birefringence_at_589_nm": 0.597, "abbe_number": null, "onset_of_direct_absorption_at_1_per_μm_eV": 1.32, "onset_above_band_gap_eV": 0.06, "onset_of_direct_absorption_at_10_per_μm_eV": 1.58, "direct_absorption_at_589_nm_per_μm": 18, "efficiency_of_an_ideal_solar_cell_0.5_μm_thick_by_direct_absorption_percent": 31.1}, "structure": {"cell": {"a": 14.244, "b": 3.953, "c": 6.813, "beta": 91.01}, "sites": [["Ba", "4i", 0.1443, 0, 0.4104], ["Ba", "4i", 0.3577, 0, 0.0912], ["N", "4i", 0.238, 0, 0.7521], ["N", "4i", 0.4846, 0, 0.4151]], "relaxed_in": "r²SCAN+rVV10", "starting_structure": "a guess, made by putting other elements into another crystal's structure, and relaxing or resizing it with learned potentials"}, "ground_state": {"method": "r²SCAN+rVV10", "program": "our DFT code", "energy_above_hull_meV_per_atom": 22, "magnetic_order": "antiferromagnetic"}, "notes_on_the_results": {"notes": ["Every transition is moved up by 0.55 eV, which makes the least direct gap 1.31 eV, as in HSE06. The band gap in HSE06 is 1.25 eV, and without phonons nothing is absorbed between the two.", "The transition across r²SCAN+rVV10's least direct gap is weak: its Kane energy 2|p|²/m is 0.19 eV, as a mean over polarisations. The first transition at that point whose mean Kane energy is 1 eV or more lies 2.01 eV higher.", "The polarisations' onsets lie close together: their spread, from where one reaches 1 per μm to where all do, is 0.07 eV.", "Up to 8 eV, the mean ε₂, smoothed, has peaks of 7.6 at 2.5 eV and 10 at 3.0 eV.", "Light of 589 nm lies above the direct gap, so the index there is the real part of a complex one, which we haven't tested and which can change fast with the wavelength. The mean index doesn't rise from 656 nm to 486, where it is 3.15 and 2.74, so it has no Abbe number.", "Sunlight (AM1.5G) offers 37.5 mA/cm² above the band gap of 1.25 eV, of which a film 500 nm thick on a mirror, with no reflection at its front, absorbs 35.3 by direct transitions. With only the radiative loss of a perfect absorber with that gap, a film's efficiency would be 31.1%.", "The remaining notes are on the crystal's structure and ground state.", "Only estimates put some other structures of this formula higher, so one may still be lower. They rest partly on a stored DFT result in VASP's r²SCAN, shifted by a fit to the scale of our DFT code's r²SCAN+rVV10, and partly on a structure that a learned potential relaxed, and DFT didn't.", "Where a spin is spread over several atoms, as here, the gap in r²SCAN+rVV10 was typically about half of HSE06's in our tests."]}, "run_times": {"this_property": ["Our DFT code, HSE06 single point with band energies (16 atoms, 3×3×3 k-mesh, bands at 10 k-points, spin-polarised): 53 s on 16 vCPUs (AMD EPYC).", "Our DFT code, r²SCAN+rVV10 single point with independent-particle optics, 2 runs (16 atoms, 96 k-points, spin-polarised): 55 s (1 k-point for the optics, 64 empty bands) and 66 min (111 empty bands) on 16 vCPUs (AMD EPYC).", "Together these used 18 vCPU-hours."]}}